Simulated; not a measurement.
{"material": "rock-salt CaO with 4 Sr for Ca in 16 formula units, with its cations in a quasi-random order, stress-free", "wanted": "its permittivity, soft modes and gap, as a capacitor's dielectric", "series": ["rock-salt MO with 4 Sr for M in 16 formula units, with its cations in a quasi-random order, stress-free: M changes", "rock-salt CaO with 4 M for Ca in 16 formula units, with its cations in a quasi-random order, stress-free: M changes", "rock-salt CaO with n times 1 Sr for Ca, with its cations in a quasi-random order, stress-free: the share changes"], "method": "Plane-wave PAW DFT in VASP 6.6.1 (a patched build, r10), at 0 K and without spin, in a neutral periodic cell, Ca₁₂Sr₄O₁₆. It has a cutoff of 600 eV, mostly the GW potentials, a correction for Pulay stress, and 16 k-points, moved a quarter of a step off Γ. Its cations' order is the one in that cell whose pair correlations are nearest to a random alloy's. The learned potential PET-MAD searched for distortions from 34 shaken starts, and PBEsol relaxed its lowest minimum. Each functional relaxed the atoms and the lattice itself, and went on downhill wherever a vibration at Γ was unstable, alone or with a strain, whose stiffness was taken from the learned potential. So only distortions with this cell's period were tried. Force constants are by central differences: along all 93 directions in PBEsol, and along the soft and polar ones (5 in r²SCAN+rVV10 and 5 in the LDA) in the others, with PBEsol's between the rest. Optical permittivities and Born charges are by perturbation theory, which VASP doesn't have for meta-GGAs. So each permittivity that is labelled r²SCAN+rVV10 has that functional's structure and forces, but PBEsol's optical part and Born charges on that structure. For fields of 1 MV/cm, the atoms are relaxed at fixed strain under the field's forces on their zero-field Born charges, with the symmetry that the field leaves. Gaps are on a finer mesh through Γ. A hybrid's is for the r²SCAN+rVV10 structure, as PBEsol's gap there plus the hybrid's change from it on a coarse mesh. The dielectric-dependent hybrid is PBE0 with its share of exact exchange set to 1 over PBEsol's mean optical permittivity there.", "definitions": "Permittivities are relative and at fixed strain, for one domain with classical ions at 0 K, and have no part from moving walls, hopping defects or carriers. a, b and c are the conventional axes of the ideal rock-salt structure, as this cell deforms them. Where it shears them, values along a, b and c are along the three perpendicular directions that lie nearest to them. A mean is a third of the trace. A numerical range is for every force constant being 0.1 eV/Å² stiffer or softer, and a permittivity is given as over a value where a direction that carries a dipole is too flat to resolve. The permittivity between two fields is the change in electric displacement over the change in field, each applied to the relaxed cell. An axis's soft mode is the lowest transverse vibration that gives at least a tenth of the ions' permittivity along it, or else the one that gives most. Where several give about a tenth, a slight change in the forces can change which that is. A negative frequency is an imaginary one. A polar distortion is one that allows a polarisation which the ions on their ideal sites wouldn't, and may be only a dopant's off-centring. Shifts are from the nearest ideal sites, less the anions' mean shift. Their polarisation has no part from the electrons, and includes that of the atoms that move around a dopant or vacancy, which isn't ferroelectricity. Space groups hold within 0.012 Å, and coordinations are Hoppe's effective ones. A cell's framework is the bonds of the cations on Ca's sites, up to 1.3 times each one's mean length. The cell counts as its phase while it keeps most of the ideal framework's bonds, gains few others, and keeps roughly its shape, so it may be tilted, distorted, or rebuilt around a dopant.", "known_errors": ["Against measurements, where the first method is judged by marks that were set beforehand. In these checks alone, a cell with any polar distortion counts as having a 1/ε of 0, since none of the measured crystals is ferroelectric.", "1/ε of rock-salt oxides at room temperature, in r²SCAN+rVV10, PBEsol and the LDA: 4 values are off by a mean 20%, 32% and 29%, or with signs −18%, −32% and −27% (mark 20%). That passes.", "1/ε between undoped oxides or their axes, in r²SCAN+rVV10, PBEsol and the LDA: 20 changes are off by 23%, 24% and 26% of their mean size (mark 50%); the sign is right in 20, 20 and 20 of 20 (mark 80%). That passes. Scored again afterwards, with each polar cell's own permittivity: 20 changes are off by 24%, 26% and 26% of their mean size; the sign is right in 20, 19 and 20 of 20.", "1/ε with doping or alloying, in rutile, perovskites and MgO, where Al in rutile has only a sign, in r²SCAN+rVV10, PBEsol and the LDA: 7 changes are off by 132%, 122% and 136% of their mean size (mark 50%); the sign is right in 8, 5 and 7 of 10 (mark 80%). That misses. Scored again afterwards, with each polar cell's own permittivity: 7 changes are off by 62%, 72% and 63% of their mean size; the sign is right in 8, 6 and 7 of 10.", "The permittivity in a field has no check against measurements for such oxides.", "Undoped oxides' soft modes at room temperature, in r²SCAN+rVV10, PBEsol and the LDA: 11 values are off by a mean 17%, 27% and 15%, or with signs −14%, −27% and −9% (mark 15%). That misses.", "Undoped oxides' lattice constants at room temperature, in r²SCAN+rVV10, PBEsol and the LDA: 12 values are off by a mean 0.2%, 0.3% and 1.2%, or with signs −0.2%, −0.3% and −1.2% (mark 0.5%). That passes.", "Undoped oxides' optical permittivity, which for the first method is PBEsol's on its structure, in r²SCAN+rVV10, PBEsol and the LDA: 7 values are off by a mean 15%, 16% and 15%, or with signs 15%, 16% and 15% (mark 10%). That misses.", "Undoped oxides' gaps, mostly optical ones, in HSE06, the dielectric-dependent hybrid, r²SCAN+rVV10, PBEsol and the LDA: 18 values are off by a mean 8%, 6%, 29%, 42% and 40%, or with signs −2.6%, 3.0%, −29%, −42% and −40% (mark 10%); 11 changes are off by 38%, 20%, 38%, 48% and 43% of their mean size (mark 50%); the sign is right in 10, 11, 10, 9 and 10 of 11 (mark 80%). That passes.", "A finer k-mesh moved a soft mode's force constant by up to 0.1 eV/Å² in rutile, anatase and SrTiO₃, which is about 3% of a permittivity of 100, and 30% of one of 1,000. Equivalent axes can differ by as much. Four cases were repeated whole on finer meshes, which moved their gaps by under 1%.", "In the first 63 repeats in Quantum ESPRESSO, with other potentials, PBEsol's 1/ε differed by a median 3%. Soft crystals differed more: KTaO₃'s permittivity was about 330 here and 2,500 there, and BaO's 109 and 75.", "A doped cell is one arrangement, and not an average over them. So the arrangement, and the cell's shape, can decide the sign of a change, and of a trend with the share.", "The learned potential slightly favours polar forms. Of the first 135 cells that were searched again from another seed, two ended lower, by 1 and 4 meV per formula unit. "], "static_permittivity_along_a_b_c": {"r²SCAN+rVV10": [16.3, 16.3, 16.6], "PBEsol": [18.5, 18.5, 19.0], "LDA": [17.5, 17.5, 17.9]}, "mean_static_permittivity": {"r²SCAN+rVV10": 16.4, "PBEsol": 18.6, "LDA": 17.6}, "optical_permittivity_along_a_b_c": {"PBEsol on the r²SCAN+rVV10 structure": [3.87, 3.87, 3.86], "PBEsol": [3.87, 3.87, 3.87], "LDA": [3.89, 3.89, 3.89]}, "along c (the most polarisable axis in PBEsol)": {"static_permittivity's_numerical_range": {"r²SCAN+rVV10": [16.4, 16.9], "PBEsol": [18.6, 19.3], "LDA": [17.6, 18.2]}, "permittivity_between_fields_of_±1_MV_per_cm": {"r²SCAN+rVV10": 16.6, "PBEsol": 19.0, "LDA": 17.8}, "polarisation_gained_in_each_field_uC_per_cm2": {"r²SCAN+rVV10": [1.38, 1.38], "PBEsol": [1.59, 1.59], "LDA": [1.49, 1.49]}, "energy_stored_in_each_field_J_per_cm3": {"r²SCAN+rVV10": [0.69, 0.69], "PBEsol": [0.8, 0.8], "LDA": [0.74, 0.74]}}, "soft_mode_along_a_b_c_per_cm": {"r²SCAN+rVV10": [227, 227, 229], "PBEsol": [213, 213, 213], "LDA": [224, 224, 225]}, "its_share_of_the_ions'_permittivity": {"r²SCAN+rVV10": [0.22, 0.22, 0.57], "PBEsol": [0.25, 0.25, 0.63], "LDA": [0.21, 0.21, 0.56]}, "the_cell's_lowest_and_highest_optical_vibration_per_cm": {"PBEsol": [127, 490]}, "gap_eV": {"r²SCAN+rVV10": 3.94, "PBEsol": 3.34, "LDA": 3.21, "HSE06": 5.1, "dielectric-dependent hybrid": 5.92}, "dielectric-dependent_hybrid's_share_of_exact_exchange": 0.259, "space_group": {"r²SCAN+rVV10": "Fmm2, barely polar", "PBEsol": "Fmm2, barely polar", "LDA": "Fmm2, barely polar"}, "a_b_c_A": {"r²SCAN+rVV10": [4.872, 4.872, 4.881], "PBEsol": [4.859, 4.859, 4.868], "LDA": [4.801, 4.801, 4.81]}, "angles_deg": {"r²SCAN+rVV10": [90.0, 90.0, 90.1], "PBEsol": [90.0, 90.0, 90.1], "LDA": [90.0, 90.0, 90.1]}, "volume_per_formula_unit_A3": {"r²SCAN+rVV10": 28.97, "PBEsol": 28.73, "LDA": 27.72}, "mean_polar_shift_of_Ca_along_a_b_c_A": {"r²SCAN+rVV10": [0.0, 0.0, 0.0], "PBEsol": [0.001, -0.001, 0.0], "LDA": [0.0, 0.0, 0.0]}, "polarisation_of_the_ions'_shifts_by_formal_charges_uC_per_cm2": {"r²SCAN+rVV10": 0.0, "PBEsol": 0.0, "LDA": 0.0}, "what_explains_them_in_r²SCAN+rVV10": {"by_element": {"Ca": {"mean_bond_A": 2.417, "shortest_bond_A": 2.331, "coordination": 6.0, "largest_shift_A": 0.04, "mean_PBEsol_born_charge_along_a_b_c_e": [2.36, 2.36, 2.34]}, "Sr": {"mean_bond_A": 2.493, "shortest_bond_A": 2.42, "coordination": 6.0, "largest_shift_A": 0.04, "mean_PBEsol_born_charge_along_a_b_c_e": [2.47, 2.47, 2.52]}, "O": {"largest_shift_A": 0.11, "mean_PBEsol_born_charge_along_a_b_c_e": [-2.39, -2.39, -2.38]}}, "framework's_bonds": {"ideal": 96, "lost": 0, "new": 0}, "valence_edge": {"over_the_mean_potential_at_the_oxygen_cores_eV": 121.15, "elements'_shares": {"O": 0.93, "Sr": 0.07}}, "conduction_edge": {"over_the_mean_potential_at_the_oxygen_cores_eV": 125.1, "elements'_shares": {"Ca": 0.67, "Sr": 0.31}}}, "changes": {"from": "rock-salt CaO, stress-free", "1000 over the mean static permittivity": {"r²SCAN+rVV10": -9.4, "PBEsol": -10.0, "LDA": -10.4, "methods_agree_on_the_sign": "yes"}, "the permittivity between fields of ±1 MV/cm along the most polarisable axis": {"r²SCAN+rVV10": 2.4, "PBEsol": 3.3, "LDA": 2.9, "methods_agree_on_the_sign": "yes"}, "the gap, in eV": {"r²SCAN+rVV10": -0.22, "PBEsol": -0.2, "LDA": -0.23, "HSE06": -0.24, "dielectric-dependent hybrid": -0.25, "methods_agree_on_the_sign": "yes"}}, "r²SCAN+rVV10_structure": {"cell_A": [[4.87, 4.87, 4.881], [4.87, 4.87, -4.881], [-4.875, 4.875, -4.881]], "fractional_positions": {"Ca": "0.2513 0.9987 0.7525; 0.9981 0.2519 0.2461; 0.0014 0.0014 0.9999; 0.2457 0.2515 0.9942; 0.0054 0.7446 0.7536; 0.0016 0.4985 0.5030; 0.4982 0.2518 0.7536; 0.2515 0.7484 0.5030; 0.7513 0.4987 0.7525; 0.4981 0.7519 0.2461; 0.4985 0.5043 0.9942; 0.7486 0.7486 0.9999", "Sr": "0.2469 0.5031 0.2481; 0.4988 0.9964 0.5025; 0.7511 0.9989 0.2481; 0.7536 0.2512 0.5025", "O": "0.0141 0.9927 0.5072; 0.0065 0.2497 0.7568; 0.9933 0.4998 0.9934; 0.4932 0.9999 0.9934; 0.2432 0.0003 0.2429; 0.4999 0.5069 0.5072; 0.0004 0.7496 0.2509; 0.2498 0.5002 0.7496; 0.2431 0.2501 0.5072; 0.4918 0.2582 0.2336; 0.7571 0.9929 0.7642; 0.5003 0.7435 0.7568; 0.2502 0.7567 0.9934; 0.7497 0.5068 0.2429; 0.7501 0.2568 0.9934; 0.7573 0.7359 0.5072"}}, "run_times": ["a search with the learned potential PET-MAD, 3 runs (16 to 32 atoms): 34 to 49 s each on 16 vCPUs (AMD EPYC, Intel Xeon).", "PBEsol relaxation in VASP, 2 runs (32 atoms): 196 to 837 s each on 32 vCPUs (Intel Xeon).", "PBEsol forces on displaced atoms in VASP, 5 runs (32 atoms): 795 to 1,427 s each on 32 vCPUs (AMD EPYC, Intel Xeon).", "r²SCAN+rVV10 relaxation in VASP, 2 runs (32 atoms): 989 to 1,391 s each on 32 vCPUs (AMD EPYC).", "PBEsol permittivity and Born charges by perturbation theory in VASP, 2 runs (32 atoms): 1,206 to 1,568 s each on 32 vCPUs (AMD EPYC, Intel Xeon).", "r²SCAN+rVV10 forces on displaced atoms in VASP, 3 runs (32 atoms): 501 to 1,785 s each on 32 vCPUs (AMD EPYC).", "r²SCAN+rVV10 relaxation under constant forces in VASP (32 atoms): 1,002 s on 32 vCPUs (AMD EPYC).", "r²SCAN+rVV10 levels on a fine mesh in VASP (32 atoms): 727 s on 32 vCPUs (Intel Xeon).", "PBEsol relaxation under constant forces in VASP (32 atoms): 291 s on 32 vCPUs (AMD EPYC).", "PBEsol levels on a fine mesh in VASP, 2 runs (32 atoms): 353 to 364 s each on 32 vCPUs (AMD EPYC).", "LDA relaxation in VASP (32 atoms): 861 s on 32 vCPUs (AMD EPYC).", "LDA forces on displaced atoms in VASP (32 atoms): 850 s on 32 vCPUs (AMD EPYC).", "LDA permittivity and Born charges by perturbation theory in VASP (32 atoms): 1,041 s on 32 vCPUs (AMD EPYC).", "LDA relaxation under constant forces in VASP (32 atoms): 247 s on 32 vCPUs (AMD EPYC).", "LDA levels on a fine mesh in VASP (32 atoms): 238 s on 32 vCPUs (Intel Xeon).", "HSE06 single point in VASP, 3 runs (16 to 32 atoms): 238 to 2,034 s each on 32 vCPUs (AMD EPYC, Intel Xeon).", "dielectric-dependent hybrid single point in VASP (32 atoms): 1,853 s on 32 vCPUs (AMD EPYC).", "PBEsol relaxation in VASP, 4 runs (16 atoms): 96 to 211 s each on 16 vCPUs (AMD EPYC).", "PBEsol forces on displaced atoms in VASP, 2 runs (16 atoms): 248 to 356 s each on 16 vCPUs (AMD EPYC).", "r²SCAN+rVV10 relaxation in VASP, 2 runs (16 atoms): 925 to 951 s each on 16 vCPUs (AMD EPYC).", "PBEsol permittivity and Born charges by perturbation theory in VASP, 2 runs (16 atoms): 528 to 752 s each on 16 vCPUs (AMD EPYC).", "r²SCAN+rVV10 forces on displaced atoms in VASP, 2 runs (16 atoms): 694 to 888 s each on 16 vCPUs (AMD EPYC).", "LDA relaxation in VASP, 2 runs (16 atoms): 184 to 299 s each on 16 vCPUs (AMD EPYC).", "LDA forces on displaced atoms in VASP, 2 runs (16 atoms): 131 to 158 s each on 16 vCPUs (AMD EPYC, Intel Xeon).", "PBEsol levels on a fine mesh in VASP, 2 runs (16 atoms): 141 to 185 s each on 16 vCPUs (AMD EPYC, Intel Xeon)."]}